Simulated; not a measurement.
{"formula": "Sr2CuAsP", "space_group": "Pmmn", "property": "plasma frequency and Fermi velocity", "method": {"name": "r²SCAN+rVV10", "program": "The DFT code and BoltzTraP2 26.3.1", "known_error": "In our tests on 28 metals, its plasma frequencies missed the measured ones by 13% in the median and were mostly too high, most of all in the magnets Fe and FeSn, at 1.7 and 2.6 times the measured."}, "notes": ["BoltzTraP2 interpolated the bands from 385 irreducible k-points. The sums over the Fermi surface are at 300 K, without spin–orbit coupling. The plasma frequency is Drude's, unscreened. All electrons are taken to have one mean free path λ, which isn't calculated. Correlations that make electrons heavier are left out."], "values": {"plasma_frequency_eV": 2.58, "rms_fermi_velocity_1e5_m_per_s": 4.53, "resistivity_times_mean_free_path_1e-16_ohm_m2": 34.5, "lowest_plasma_frequency_eV": 0.87, "highest_plasma_frequency_eV": 3.83, "resistivity_times_mean_free_path_along_best_axis_1e-16_ohm_m2": 16.1, "resistivity_times_mean_free_path_along_worst_axis_1e-16_ohm_m2": 247}, "structure": {"origin_choice": 2, "cell": {"a": 4.006, "b": 8.297, "c": 7.528}, "sites": [["Sr", "4e", 0.25, 0.0175, 0.245], ["Cu", "2a", 0.25, 0.25, 0.5933], ["As", "2a", 0.25, 0.25, 0.9057], ["P", "2b", 0.25, 0.75, 0.5525]], "relaxed_in": "r²SCAN+rVV10", "starting_structure": "a calculated one from the Alexandria database"}, "ground_state": {"method": "r²SCAN+rVV10", "program": "dft", "energy_above_hull_meV_per_atom": 69, "magnetic_order": "none"}, "notes_on_the_results": {"notes": ["The plasma frequency is 3.83 eV along a, 2.14 along c and 0.87 along b, with a root mean square of 2.58. On their own k-mesh, these sums have 0.31 states per eV and atom at the Fermi level.", "The resistivity times λ is 16.1 × 10⁻¹⁶ Ω m² along a, 48.2 along c and 247 along b, with a harmonic mean of 34.5."]}, "run_times": {"this_property": ["r²SCAN+rVV10 single point with band energies, 5 runs (10 atoms, 200 k-points): from 9 s (bands at 66 k-points) to 25 s (bands at 158 k-points) on 16 vCPUs (AMD EPYC), summing to 88 s.", "BoltzTraP2, band interpolation and Boltzmann transport, 3 runs (10 atoms, 4 bands): from 3 s (66 irreducible k-points) to 3 s (385 irreducible k-points) on 4 vCPUs (AMD EPYC), summing to 9 s.", "Together these used 24 vCPU-minutes."]}}